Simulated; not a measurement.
{"formula": "Sn5Sb", "space_group": "P6/mmm", "property": "relaxed structure and formation energy", "method": {"name": "r²SCAN", "program": "dft", "known_error": "On alloys and other crystals with few anions or none in our tests, it missed measured formation enthalpies by 0.05 eV per atom and volumes by 1.5% on average. Its competing phases and elements may have used any of our builds. Put on one zero, their energies agreed within 0.13 meV per atom in nine of ten, but about one magnetic run in fifty ended in another state."}, "notes": ["A learned potential took the relaxation's first steps, and DFT finished it. No distortion of lower symmetry was looked for, except any that an order of spins or orbitals brings, so the crystal may be unstable against one.", "The values with spin–orbit coupling rest on a further run, with no atom moved. All the others leave it out.", "The hull is built from a list of measured and predicted phases of these elements, in the same method. Most of those were relaxed by a learned potential and then loosely by DFT, which in a few left the potential's cell as it was.", "The states at the Fermi level are averaged over about 0.1 eV.", "A label such as Sn1 counts that element's sites, in the structure's order.", "The formation energy is relative to grey Sn and rhombohedral Sb.", "Our list of phases has no other structure of this formula, so none was compared.", "r²SCAN puts grey tin, the reference for Sn, about 0.1 eV per atom too far below white tin, the metal (against the real difference in Mehl et al., arXiv:2010.07168). So a metal's formation energy can be about 0.1 eV too high for each Sn atom, as our fit to measured intermetallics also finds, with a wide scatter. That changes its energy above the hull only where elemental Sn is a competing phase."], "values": {"formation_energy_eV_per_atom": 0.136, "energy_above_hull_meV_per_atom": 143, "cohesive_energy_eV_per_atom": 3.01, "band_gap_eV": 0.0, "states_at_fermi_level_per_eV_per_atom": 0.44, "unenhanced_sommerfeld_coefficient_mJ_per_K2_per_mol_of_atoms": 1.04, "density_g_per_cm3": 7.08, "volume_Å3_per_atom": 27.95, "magnetic_order": "none", "formation_energy_with_spin_orbit_eV_per_atom": 0.139, "band_gap_with_spin_orbit_eV": 0.0, "states_at_fermi_level_with_spin_orbit_per_eV_per_atom": 0.44, "dimensions_of_bonding": 3, "is_polar": false, "nearest_neighbours_Å": {"Sn–Sb": 3.06, "Sn–Sn": 3.06}, "neighbours": {"Sn1": "2 Sb at 3.06 Å and 6 Sn at 3.25 Å", "Sn2": "8 Sn (2 at 3.06 and 6 at 3.25 Å) [hexagonal bipyramid]", "Sn3": "5 Sn (2 at 3.06 and 3 at 3.25 Å) and 3 Sb at 3.25 Å", "Sb": "8 Sn (2 at 3.06 and 6 at 3.25 Å) [hexagonal bipyramid]"}, "lowest_mixture_of_other_formulas": [{"formula": "Sn", "share_of_atoms": 0.667}, {"formula": "SnSb", "space_group": "C2/m", "share_of_atoms": 0.333, "formation_energy_eV_per_atom": -0.019, "structure_is_by_analogy": true}], "energy_above_that_mixture_meV_per_atom": 143}, "structure": {"cell": {"a": 5.626, "c": 6.117}, "sites": [["Sn", "1a", 0, 0, 0], ["Sn", "2c", "1/3", "2/3", 0], ["Sn", "2d", "1/3", "2/3", 0.5], ["Sb", "1b", 0, 0, 0.5]], "relaxed_in": "r²SCAN", "before_relaxation": {"source": "a calculated one from the Alexandria database", "space_group": "P6/mmm", "cell": {"a": 5.66, "c": 6.126}, "sites": [["Sn", "1a", 0, 0, 0], ["Sn", "2c", "1/3", "2/3", 0], ["Sn", "2d", "1/3", "2/3", 0.5], ["Sb", "1b", 0, 0, 0.5]]}}, "notes_on_the_results": {"notes": ["No moments survive from a start with parallel spins."]}, "run_times": {"relaxation_and_ground_state": ["The learned potential PET-MAD, first guess at the structure, which DFT may not use (6 atoms): 11 s on 4 vCPUs (AMD EPYC).", "r²SCAN single point, 3 runs (6 atoms): from 8 s (294 k-points, light settings) to 11 s (4×4×4 k-mesh, spin-polarised) on 4 vCPUs (AMD EPYC), summing to 28 s.", "r²SCAN relaxation (6 atoms, 294 k-points, 6 steps): 15 s on 4 vCPUs (AMD EPYC).", "r²SCAN relaxation (6 atoms, 648 k-points, 7 steps): 10 s on 16 vCPUs (AMD EPYC).", "r²SCAN single point with band energies (6 atoms, 7×7×7 k-mesh, bands at 128 k-points): 15 s on 4 vCPUs (AMD EPYC).", "r²SCAN single point with density of states (6 atoms, 5×5×5 k-mesh, 10×10×10 k-mesh for the density of states): 10 s on 4 vCPUs (AMD EPYC).", "r²SCAN+SOC single point with density of states (6 atoms, 5×5×5 k-mesh, 10×10×10 k-mesh for the density of states): 12 s on 16 vCPUs (AMD EPYC).", "Together these used 11 vCPU-minutes."]}}